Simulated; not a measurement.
{"step": "Ir(acac)(CO)2* → Ir(acac)(CO)* + CO*", "covered_by": "B*, 4 in the cell, or 2.2 a nm²", "abbreviations": {"acac": "acetylacetonate, C5H7O2"}, "face": "Ir(211)", "about": "Part of a network of reactions for the thermal atomic layer deposition of Ir on itself. The slab was cut from the crystal at rev-vdW-DF2's lattice (a = 3.859 Å), and is 8.5 Å thick, with its lowest 50% of atoms held. It has (111) terraces three atoms wide, between (100) steps. In rev-vdW-DF2's tests of this slab with Cl, CO and an adatom, a finer k-mesh than the energies' moved an energy of adsorption by up to 0.008 eV (0.4%), a wider cell (where the site was the same) by 0.009 eV (0.5%), and more held layers by 0.02 eV (1.2%), where the percentages are of those energies' mean size.", "method": "Plane-wave PAW DFT in our DFT code. rev-vdW-DF2 made the structures and vibrations, from starts that learned potentials proposed, and r²SCAN+rVV10, optB88-vdW and RPBE are single points on those structures. optB88-vdW is close kin to rev-vdW-DF2, so their agreement shows little. RPBE has no dispersion, so it binds large fragments too weakly, to the slab and to each other. A star marks what is adsorbed. Energies are electronic, with no zero-point energy unless they say so. PET-MAD ran with D3 dispersion. The slab is Ir120, with its lowest 60 atoms held, in a cell of 1.82 nm² by 25 Å, with a dipole correction. Its k-mesh is 2×2 shifted for structures and 2×2 shifted for energies, which are extrapolated from a Gaussian smearing of 0.2 eV. Each energy had a search for lower electronic states. rev-vdW-DF2's also tested for a magnet, and the other methods have spin only where it found one. In a bond or a structure the slab's atoms are marked (s) and the layer's (l), and z is from the slab's highest atom under the layer alone. Atoms count as bonded within 1.22 times the sum of their covalent radii plus 0.1 Å, and hollows of different stacking aren't told apart. Wavenumbers are with the slab held still, so by the reduced mass the stretch of a bond to one of its atoms is too low, by up to about half where that atom is much the lighter. The layer is held still too, so the stretch of a heavy atom's bond to one of its light atoms can be several times too low. The layer serves as the surface. Its atoms stay near their places in the lowest arrangement found in which all touch the slab, and none of the slab's moves by over about 1.8 Å. Each energy is taken against that layer alone. Whatever the equation names is added to the whole layer. Whether such a layer would form, or last at a process's temperature, isn't tested here. Each reactant and product is at its lowest found, in a cell of its own with the whole layer.", "the_layer_alone_in_rev-vdW-DF2": {"copies_by_their_bonds": {"B to 4 Ir": 4}}, "search": "The learned potential PET-MAD began 18 scans and 40 guesses with the bonds half made, and refined the lowest. DFT tried 3 of its lowest paths, and a lower one may exist. Moves between sites are taken to be faster than the step.", "known_errors": ["Against 15 barriers of small molecules on Ru, Rh, Ir and NiAl, derived from measurements (three are those of functionals that match molecular beams, one of them RPBE), the mean absolute error was 0.41 eV (46% of the mean size) in rev-vdW-DF2, 0.50 (55%) in r²SCAN+rVV10, 0.35 (39%) in optB88-vdW and 0.16 (18%) in RPBE. On average rev-vdW-DF2 put the 7 from the gas 0.56 eV (77%) too low, the 5 splittings on the surface 0.29 eV (31%) too low and the 3 recombinations 0.28 eV (22%) too high. In rev-vdW-DF2, 29 differences between them of over 0.2 eV (0.87 on average) were 58% off, and 86% had the right sign. So rev-vdW-DF2 missed our pass mark (0.2 eV and 25%, with differences under 50% off and 85% right in sign). RPBE met it. Trends between faces are barely tested. No measured case had a halogen, a precursor or a large ligand, or was on Mo or a silicide.", "In all 26 whole reactions that were checked against tabulated enthalpies (of metal halides, carbonyls and RuO₄), all four methods put the way from the gaseous precursor to the film too far uphill, by a mean 1.6 to 1.9 eV a molecule (47% to 57% of the mean size). Their spread doesn't show this error, and how it's shared among the steps is unknown.", "That check is of clean faces. Among spectators only two values were checked, water's binding among O on Ru and CO's barrier to burning among O on Rh (with 0.44 of a layer, against the measured 0.5), and the mean absolute error was 0.18 eV (20% of the mean size) in rev-vdW-DF2, 0.33 (37%) in r²SCAN+rVV10, 0.18 (21%) in optB88-vdW and 0.27 (30%) in RPBE. These are too few for a pass.", "A lower arrangement may exist. A fragment that is no step's reactant has seldom had such a start.", "Of 161 random states and tops on covered faces, a search twice as long from another seed found one lower by over 0.1 eV for 29 (18%), by 1.12 eV at most, and only a higher one for 25. It found one for 1 of the 2 that had none.", "In 14 random cases with no spin in the narrower cells, VASP's r²SCAN+rVV10 gave the saddles' heights over their two ends within 0.008 eV of this program's on average (1.0% of their mean size), and 0.04 eV at worst."], "outcome": "The top is a saddle that was converged on DFT's forces, with a negative curvature along its mode. DFT relaxations from its two sides gave the structures before and after it. Those could stop at 0.05 eV/Å, so either may be a shelf and no true minimum.", "top_above_the_reactants_eV": {"covered": {"rev-vdW-DF2": 0.2, "r²SCAN+rVV10": 0.12, "optB88-vdW": 0.21, "RPBE": 0.42, "range": "0.30 eV, 126% of their mean size (0.09 eV without RPBE)"}, "clean": {"rev-vdW-DF2": 0.02, "r²SCAN+rVV10": 0.0, "optB88-vdW": 0.01, "RPBE": -0.01}}, "top_above_the_free_molecule_eV": {"covered": {"rev-vdW-DF2": -3.32, "r²SCAN+rVV10": -3.9, "optB88-vdW": -3.33, "RPBE": -1.41, "range": "2.49 eV, 83% of their mean size (0.58 eV without RPBE)", "signs": "agree"}, "clean": {"rev-vdW-DF2": -4.34, "r²SCAN+rVV10": -5.09, "optB88-vdW": -4.24, "RPBE": -1.99}}, "rise_of_the_top_from_the_clean_face_eV": {"rev-vdW-DF2": 1.02, "r²SCAN+rVV10": 1.2, "optB88-vdW": 0.9, "RPBE": 0.58, "range": "0.62 eV, 67% of their mean size (0.30 eV without RPBE)", "signs": "agree"}, "rates": {"about": "By transition-state theory, at kT/h over the highest in free energy of the top and the two sides, with no tunnelling, diffusion or count of equivalent paths. Where two fragments meet, a constant is per site, and is to be multiplied by both coverages. The adsorbate's atoms vibrate harmonically on a rigid slab, with imaginary modes and those under 50 cm⁻¹ raised to that, which understates the entropy of what is loosely bound. They leave out the layer's own vibrations and the entropy of its arrangements. The products apart have no energy here, so no rise to them is counted.", "°C": [200, 300, 400], "forward": {"rev-vdW-DF2_zero_point_change_to_the_top_eV": -0.02, "rev-vdW-DF2_prefactor_over_the_top_at_300_°C_per_s": "4.6e+12", "log10_rate_constant_per_s": {"rev-vdW-DF2": [10.7, 11.1, 11.3], "r²SCAN+rVV10": [11.6, 11.8, 12.0], "optB88-vdW": [10.6, 11.0, 11.2], "RPBE": [8.4, 9.2, 9.7], "range": [3.2, 2.6, 2.3], "range_without_RPBE": [1.0, 0.8, 0.8]}}, "from_the_gas": {"about": "Of an ideal gas that is trapped at every collision, and then either leaves or takes this step, on 15 sites a nm².", "collisions_per_site_and_s_at_10_Pa": [4300.0, 3900.0, 3600.0], "log10_chance_per_collision": {"rev-vdW-DF2": [0.0, 0.0, 0.0], "r²SCAN+rVV10": [0.0, 0.0, 0.0], "optB88-vdW": [0.0, 0.0, 0.0], "RPBE": [0.0, 0.0, 0.0], "range": [0.0, 0.0, 0.0], "range_without_RPBE": [0.0, 0.0, 0.0]}}}, "in_rev-vdW-DF2": {"apart": {"Ir(acac)(CO)2*": "Ir to 1 B and 2 Ir; C to 1 Ir (×2)"}, "along_the_path": {"before": {"eV_against_the_top_on_the_structures_mesh": -0.08, "parting_Ir1–C18_Å": 2.12, "bonded": "Ir to 3 Ir; C to 1 Ir (×2)"}, "top": {"eV_against_the_top_on_the_structures_mesh": 0.0, "parting_Ir1–C18_Å": 2.64, "bonded": "Ir to 3 Ir; C to 1 Ir (×2)"}, "after": {"eV_against_the_top_on_the_structures_mesh": -0.01, "parting_Ir1–C18_Å": 3.01, "bonded": "Ir to 3 Ir; C to 1 Ir (×2)"}}, "at_the_top": {"bonds_to_the_slab_Å": {"Ir1–Ir(s)": [2.6, 2.67, 2.71], "C16–Ir(s)": [2.01], "C18–Ir(s)": [1.87]}, "own_bonds_Å": {"C2–C6": 1.5, "Ir1–O7": 2.03, "C6–O7": 1.29, "C6–C8": 1.41, "C8–C10": 1.4, "C10–C11": 1.5, "Ir1–O15": 2.0, "C10–O15": 1.3, "Ir1–C16": 2.0, "C16–O17": 1.18, "C18–O19": 1.16}, "bader_charge_e": -0.13, "bader_charges_e": {"Ir1": 0.71, "C2": 0.01, "C6": 0.72, "O7": -1.04, "C8": -0.03, "C10": 0.69, "C11": 0.01, "O15": -1.05, "C16": 0.81, "O17": -1.06, "C18": 0.9, "O19": -1.09}, "work_function_eV": {"the_layer_alone": 5.61, "with_it": 5.23}, "wavenumbers_cm-1": "61i 33 50 53 62 72 73 84 89 97 129 159 164 183 219 239 255 282 329 410 420 442 454 472 481 490 524 617 634 687 792 925 937 995 1004 1010 1015 1174 1263 1335 1339 1350 1389 1407 1422 1423 1489 1520 1819 1945 2862 2869 2998 3002 3057 3059 3112", "structure_Å": "Ir1 0.00 0.00 1.78; C2 -2.92 -2.68 3.45; H3 -2.17 -3.37 3.85; H4 -3.75 -2.54 4.16; H5 -3.34 -3.13 2.53; C6 -2.29 -1.37 3.07; O7 -1.07 -1.48 2.66; C8 -3.02 -0.18 3.15; H9 -4.04 -0.24 3.52; C10 -2.55 1.10 2.83; C11 -3.41 2.31 2.98; H12 -4.26 2.13 3.66; H13 -3.80 2.58 1.98; H14 -2.81 3.16 3.34; O15 -1.36 1.35 2.35; C16 1.66 -1.07 2.13; O17 2.20 -1.41 3.12; C18 1.66 2.05 1.86; O19 1.99 2.37 2.93; Ir(s) -0.58 -0.16 -0.75; Ir(s) 1.28 1.66 0.07; Ir(s) 1.79 -1.10 0.13"}}, "notes": ["Ir(acac)(CO)2* is bound differently on the clean face (Ir to 5 Ir; C to 1 Ir (×3); O to 1 Ir), so the two faces' values are of unlike states.", "The two faces' tops are bound in unlike ways, so their difference includes a change of path."], "run_times": ["a search for a fragment's layers with the learned potential PET-MAD (163 atoms): 7,019 s on 16 vCPUs (AMD EPYC).", "anneals by molecular dynamics, and relaxations with a learned potential, and not DFT (124 atoms): 29 s on one shared H100.", "relaxations with a learned potential, and not DFT (124 atoms): 1 s on one shared H100.", "rev-vdW-DF2 relaxation of a slab in our DFT code, 4 runs (124 atoms): 175 to 586 s each on 16 vCPUs (AMD EPYC, Intel Xeon).", "rev-vdW-DF2 single point on a slab in our DFT code, with a search for lower electronic states, 3 runs (124 to 143 atoms): 92 to 1,509 s each on 16 vCPUs (AMD EPYC, Intel Xeon).", "a search for a fragment's poses with the learned potential PET-MAD (143 atoms): 3,828 s on 16 vCPUs (Intel Xeon).", "a search for a step's saddles with the learned potential PET-MAD (143 atoms): 1,618 s on 16 vCPUs (AMD EPYC).", "rev-vdW-DF2 search for a saddle and its ends in our DFT code, with the learned potential PET-MAD choosing the steps (143 atoms): 3,870 s on 16 vCPUs (Intel Xeon).", "r²SCAN+rVV10 single point on a slab in our DFT code, with a search for lower electronic states, 2 runs (124 to 143 atoms): 311 to 532 s each on 16 vCPUs (AMD EPYC, Intel Xeon).", "optB88-vdW single point on a slab in our DFT code, with a search for lower electronic states, 2 runs (124 to 143 atoms): 117 to 175 s each on 16 vCPUs (AMD EPYC, Intel Xeon).", "RPBE single point on a slab in our DFT code, with a search for lower electronic states, 2 runs (124 to 143 atoms): 61 to 82 s each on 16 vCPUs (AMD EPYC).", "rev-vdW-DF2 force constants of an adsorbate by finite differences in our DFT code, 4 runs (143 atoms): 1,071 to 4,317 s each on 16 vCPUs (AMD EPYC, Intel Xeon)."]}